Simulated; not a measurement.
{"formula": "Gd2Ti2O7", "space_group": "C2/m", "property": "infrared spectrum", "method": {"name": "r²SCAN, from the harmonic vibrations at Γ and the Born charges, with those charges from Berry phases, and with the electronic permittivity in HSE06", "program": "dft", "known_error": "In our tests of r²SCAN on 200 measured infrared and Raman lines of 41 crystals, half of the frequencies were within 1.6% and nine in ten within 7%, soft ones worst, but no intensity was compared with a measurement; none of those tests was on a magnet."}, "notes": ["In our tests HSE06's electronic permittivity was 5% below the measured one in MnO, and 7 to 25% below PBEsol+U's in four oxides.", "By symmetry, the optical modes are 8Ag + 7Bg, seen in Raman spectra alone; and 6Au + 9Bu, seen in infrared spectra alone.", "Only a few kinds of bond are examined in naming a mode's motion, so it may also stretch others.", "The lines are at their harmonic, transverse frequencies. Stability away from Γ wasn't calculated. Intensities are areas, averaged over directions and for a mole of the formula as it's written. A relative one has the largest as 100, and is null where symmetry forbids the line. Brackets give the direction of the field that is absorbed. Only the main shares of the kinetic energy are given.", "The remaining notes are on the crystal's structure and ground state.", "In a wide-gap oxide of Ti, V, Nb, Ta, Mo or W, the gap in r²SCAN is typically 0 to 15% below the measured edge of absorption, by our tests.", "r²SCAN can choose the wrong magnetic order, or give one to a crystal that really has none."], "caution": "Some of these results are doubtful; see the notes after them.", "values": {"infrared_active_lines": 15, "strongest_line_cm-1": 626, "its_intensity_km_per_mol": 3694, "total_intensity_km_per_mol": 13744, "highest_polar_longitudinal_frequency_cm-1": 933, "lines": [{"frequency_cm-1": 93, "symmetry": "Bu (⊥ b)", "relative_intensity": 6, "raman_active": false, "kinetic_energy": "O 65%, Ti 31%", "motion": "bends Ti₂O₇ groups"}, {"frequency_cm-1": 95, "symmetry": "Bg", "relative_intensity": null, "raman_active": true, "kinetic_energy": "Gd 95%"}, {"frequency_cm-1": 120, "symmetry": "Bg", "relative_intensity": null, "raman_active": true, "kinetic_energy": "O 73%, Ti 21%", "motion": "turns Ti₂O₇ groups"}, {"frequency_cm-1": 134, "symmetry": "Ag", "relative_intensity": null, "raman_active": true, "kinetic_energy": "Gd 85%"}, {"frequency_cm-1": 144, "symmetry": "Au (∥ b)", "relative_intensity": 3, "raman_active": false, "kinetic_energy": "O 71%, Gd 19%"}, {"frequency_cm-1": 158, "symmetry": "Bu (⊥ b)", "relative_intensity": 2, "raman_active": false, "kinetic_energy": "O 40%, Ti 34%, Gd 26%"}, {"frequency_cm-1": 163, "symmetry": "Bg", "relative_intensity": null, "raman_active": true, "kinetic_energy": "Gd 87%"}, {"frequency_cm-1": 183, "symmetry": "Au (∥ b)", "relative_intensity": 0, "raman_active": false, "kinetic_energy": "O 99%", "motion": "bends Ti₂O₇ groups"}, {"frequency_cm-1": 214, "symmetry": "Bu (⊥ b)", "relative_intensity": 22, "raman_active": false, "kinetic_energy": "O 61%, Gd 32%"}, {"frequency_cm-1": 245, "symmetry": "Ag", "relative_intensity": null, "raman_active": true, "kinetic_energy": "O 74%, Ti 15%", "motion": "turns Ti₂O₇ groups"}, {"frequency_cm-1": 264, "symmetry": "Bu (⊥ b)", "relative_intensity": 7, "raman_active": false, "kinetic_energy": "O 93%", "motion": "bends Ti₂O₇ groups"}, {"frequency_cm-1": 265, "symmetry": "Ag", "relative_intensity": null, "raman_active": true, "kinetic_energy": "O 75%, Ti 23%", "motion": "bends Ti₂O₇ groups"}, {"frequency_cm-1": 266, "symmetry": "Au (∥ b)", "relative_intensity": 13, "raman_active": false, "kinetic_energy": "O 59%, Ti 21%, Gd 20%", "motion": "stretches Gd–O"}, {"frequency_cm-1": 299, "symmetry": "Bu (⊥ b)", "relative_intensity": 15, "raman_active": false, "kinetic_energy": "O 65%, Ti 24%", "motion": "bends Ti₂O₇ groups"}, {"frequency_cm-1": 313, "symmetry": "Bg", "relative_intensity": null, "raman_active": true, "kinetic_energy": "O 57%, Ti 35%", "motion": "turns Ti₂O₇ groups"}, {"frequency_cm-1": 336, "symmetry": "Ag", "relative_intensity": null, "raman_active": true, "kinetic_energy": "Ti 52%, O 48%", "motion": "bends Ti₂O₇ groups"}, {"frequency_cm-1": 367, "symmetry": "Bg", "relative_intensity": null, "raman_active": true, "kinetic_energy": "O 89%", "motion": "bends Ti₂O₇ groups"}, {"frequency_cm-1": 369, "symmetry": "Au (∥ b)", "relative_intensity": 4, "raman_active": false, "kinetic_energy": "O 87%", "motion": "bends Ti₂O₇ groups"}, {"frequency_cm-1": 374, "symmetry": "Ag", "relative_intensity": null, "raman_active": true, "kinetic_energy": "O 69%, Ti 28%", "motion": "bends Ti₂O₇ groups"}, {"frequency_cm-1": 384, "symmetry": "Bg", "relative_intensity": null, "raman_active": true, "kinetic_energy": "O 98%", "motion": "bends Ti₂O₇ groups"}, {"frequency_cm-1": 403, "symmetry": "Bu (⊥ b)", "relative_intensity": 40, "raman_active": false, "kinetic_energy": "O 89%", "motion": "bends Ti₂O₇ groups"}, {"frequency_cm-1": 481, "symmetry": "Ag", "relative_intensity": null, "raman_active": true, "kinetic_energy": "O 60%, Ti 40%"}, {"frequency_cm-1": 526, "symmetry": "Au (∥ b)", "relative_intensity": 5, "raman_active": false, "kinetic_energy": "O 95%", "motion": "bends Ti₂O₇ groups"}, {"frequency_cm-1": 604, "symmetry": "Bu (⊥ b)", "relative_intensity": 49, "raman_active": false, "kinetic_energy": "O 89%", "motion": "stretches Ti–O"}, {"frequency_cm-1": 626, "symmetry": "Bu (⊥ b)", "relative_intensity": 100, "raman_active": false, "kinetic_energy": "O 59%, Ti 41%", "motion": "stretches Ti–O antisymmetrically"}, {"frequency_cm-1": 643, "symmetry": "Au (∥ b)", "relative_intensity": 85, "raman_active": false, "kinetic_energy": "O 68%, Ti 32%", "motion": "stretches Ti–O antisymmetrically"}, {"frequency_cm-1": 672, "symmetry": "Ag", "relative_intensity": null, "raman_active": true, "kinetic_energy": "O 71%, Ti 29%", "motion": "stretches Ti–O antisymmetrically"}, {"frequency_cm-1": 693, "symmetry": "Bg", "relative_intensity": null, "raman_active": true, "kinetic_energy": "O 68%, Ti 32%", "motion": "stretches Ti–O antisymmetrically"}, {"frequency_cm-1": 789, "symmetry": "Ag", "relative_intensity": null, "raman_active": true, "kinetic_energy": "O 94%", "motion": "stretches Ti–O symmetrically"}, {"frequency_cm-1": 850, "symmetry": "Bu (⊥ b)", "relative_intensity": 22, "raman_active": false, "kinetic_energy": "O 98%", "motion": "stretches Ti–O antisymmetrically"}]}, "structure": {"cell": {"a": 6.938, "b": 9.421, "c": 5.216, "beta": 101.39}, "sites": [["Gd", "4g", 0, 0.3078, 0], ["Ti", "4i", 0.2406, 0, 0.4067], ["O", "2c", 0, 0, 0.5], ["O", "4i", 0.4159, 0, 0.7219], ["O", "8j", 0.2366, 0.1607, 0.2117]], "relaxed_in": "r²SCAN", "starting_structure": "a calculated one from the Alexandria database"}, "ground_state": {"method": "r²SCAN", "program": "dft", "energy_above_hull_meV_per_atom": 44, "magnetic_order": "antiferromagnetic"}, "notes_on_the_results": {"notes": ["The second strongest line, at 643 cm⁻¹, is 85% as strong as the strongest, so a small error could make them change places.", "The Born charges, as means over directions and each element's atoms, are 4.13 for Gd, 4.52 for Ti and −2.47 for O. A line's dipole needn't follow from the mean Born charges, since their principal values run from −5.96 to −0.87 for O.", "The remaining notes are on the crystal's structure and ground state.", "The crystal lies 44 meV per atom above another structure of this formula, one from the Materials Project in space group Fd-3m."]}, "run_times": {"this_property": ["r²SCAN finite-difference Γ-point phonons with their ground state (11 atoms, 60 k-points, spin-polarised): 6.0 min on 16 vCPUs (AMD EPYC).", "r²SCAN single point with Berry-phase polarisation, 20 runs (11 atoms, 80 k-points, spin-polarised): 69 s to 1.8 min each on 4 vCPUs (AMD EPYC), summing to 31 min.", "HSE06 single point (11 atoms, 16 k-points, spin-polarised): 23 s on 16 vCPUs (AMD EPYC).", "HSE06 DFPT permittivity and Born charges with their ground state (11 atoms, 16 k-points, spin-polarised): 6.5 min on 16 vCPUs (AMD EPYC).", "Together these used 5.5 vCPU-hours."]}}